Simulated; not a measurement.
{"formula": "Sc2TiIr5B2", "space_group": "P4/mbm", "property": "relaxed structure and formation energy", "method": {"name": "r²SCAN", "program": "our DFT code", "known_error": "On alloys and other crystals with few anions or none in our tests, it missed measured formation enthalpies by 0.05 eV per atom and volumes by 1.5% on average. Its competing phases and elements may have used any of our builds. Put on one zero, their energies agreed within 0.13 meV per atom in nine of ten, but about one magnetic run in fifty ended in another state."}, "notes": ["A learned potential took the relaxation's first steps, and DFT finished it. No distortion of lower symmetry was looked for, except any that an order of spins or orbitals brings, so the crystal may be unstable against one.", "The values with spin–orbit coupling rest on a further run, with no atom moved. All the others leave it out. In our tests on six compounds, our DFT code and VASP differed by 0.01 eV per atom on average in the coupling's effect on the formation energy.", "The hull is built from a list of measured and predicted phases of these elements, in the same method. Most of those were relaxed by a learned potential and then loosely by DFT, which in a few left the potential's cell as it was.", "In our tests the cohesive energies of 22 transition metals missed by 0.4 eV per atom on average, and a compound carries its elements' errors in proportion.", "The states at the Fermi level are averaged over about 0.1 eV.", "A label such as Ir1 counts that element's sites, in the structure's order.", "Our list of phases has no other structure of this formula, so none was compared.", "The relaxed crystal is itself among the listed phases, one from the Materials Project."], "values": {"formation_energy_eV_per_atom": -0.973, "energy_above_hull_meV_per_atom": 0, "cohesive_energy_eV_per_atom": 7.05, "band_gap_eV": 0.0, "states_at_fermi_level_per_eV_per_atom": 0.24, "unenhanced_sommerfeld_coefficient_mJ_per_K2_per_mol_of_atoms": 0.56, "density_g_per_cm3": 13.67, "volume_Å3_per_atom": 13.61, "magnetic_order": "none", "formation_energy_with_spin_orbit_eV_per_atom": -0.955, "band_gap_with_spin_orbit_eV": 0.0, "states_at_fermi_level_with_spin_orbit_per_eV_per_atom": 0.24, "dimensions_of_bonding": 3, "is_polar": false, "nearest_neighbours_Å": {"Ir–B": 2.22, "Ti–Ir": 2.64, "Sc–B": 2.68}, "neighbours": {"Sc": "3 B (1 at 2.68 and 2 at 2.82 Å), 10 Ir (2 at 2.80, 4 at 2.86 and 4 at 2.96 Å), 2 Sc at 3.13 Å and 2 Ti at 3.44 Å", "Ti": "8 Ir at 2.64 Å, 2 Ti at 3.13 Å and 4 Sc at 3.44 Å", "Ir1": "4 B at 2.24 Å, 4 Ir at 2.72 Å and 4 Sc at 2.80 Å", "Ir2": "2 B at 2.22 Å (90° apart), 2 Ti at 2.64 Å, 4 Ir (1 at 2.72, 1 at 2.79 and 2 at 3.01 Å) and 4 Sc (2 at 2.86 and 2 at 2.96 Å)", "B": "6 Ir (4 at 2.22 and 2 at 2.24 Å) and 3 Sc (1 at 2.68 and 2 at 2.82 Å)"}, "lowest_mixture_of_other_formulas": [{"formula": "Sc3Ir5B2", "space_group": "P4/mbm", "share_of_atoms": 0.553, "formation_energy_eV_per_atom": -0.961, "structure_is_from": "the Materials Project"}, {"formula": "Ti4Ir12B", "space_group": "P4/mmm", "share_of_atoms": 0.268, "formation_energy_eV_per_atom": -0.791, "structure_is_from": "our own calculations"}, {"formula": "TiB2", "space_group": "P6/mmm", "share_of_atoms": 0.111, "formation_energy_eV_per_atom": -1.115, "structure_is_from": "the Materials Project"}, {"formula": "ScIr", "space_group": "Pm-3m", "share_of_atoms": 0.068, "formation_energy_eV_per_atom": -1.122, "structure_is_from": "the Materials Project"}], "energy_above_that_mixture_meV_per_atom": -30}, "structure": {"cell": {"a": 9.325, "c": 3.13}, "sites": [["Sc", "4g", 0.1757, 0.6757, 0], ["Ti", "2a", 0, 0, 0], ["Ir", "2c", 0, 0.5, 0.5], ["Ir", "8j", 0.071, 0.2172, 0.5], ["B", "4g", 0.3786, 0.8786, 0]], "relaxed_in": "r²SCAN", "before_relaxation": {"source": "a calculated one from the Materials Project", "space_group": "P4/mbm", "cell": {"a": 9.389, "c": 3.151}, "sites": [["Sc", "4g", 0.1752, 0.6752, 0], ["Ti", "2a", 0, 0, 0], ["Ir", "2c", 0, 0.5, 0.5], ["Ir", "8j", 0.0715, 0.217, 0.5], ["B", "4g", 0.378, 0.878, 0]]}}, "notes_on_the_results": {"notes": ["The formation energy is relative to hcp Sc (ferromagnetic in r²SCAN, unlike the real metal; the moments lower that metal by about 40 meV per Sc atom), ω-Ti (lower in r²SCAN than its usual form), fcc Ir and α-rhombohedral B.", "No lower state came from starting with parallel spins.", "Its electrons could fill whole bands, but these overlap the next by at least 1.46 eV."]}, "run_times": {"relaxation_and_ground_state": ["The learned potential PET-MAD, first guess at the structure, which DFT may not use (20 atoms): 13 s on 4 vCPUs (AMD EPYC).", "Our DFT code, r²SCAN single point, 5 runs (20 atoms): from 14 s (112 k-points, light settings) to 57 s (324 k-points) on 4 vCPUs, summing to 2.8 min.", "Our DFT code, r²SCAN relaxation (20 atoms, 144 k-points, 6 steps): 41 s on 4 vCPUs (Intel Xeon 6975P-C).", "Our DFT code, r²SCAN single point with band energies (20 atoms, 162 k-points, bands at 114 k-points): 82 s on 4 vCPUs (Intel Xeon Platinum 8488C).", "Our DFT code, r²SCAN single point with density of states (20 atoms, 108 k-points, 864-point k-mesh for the density of states): 42 s on 4 vCPUs (Intel Xeon Platinum 8488C).", "Our DFT code, r²SCAN+SOC single point with density of states (20 atoms, 108 k-points, 864-point k-mesh for the density of states): 4 s on one H100 GPU.", "Together these used 23 vCPU-minutes and 4 s of an H100."]}}